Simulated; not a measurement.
{"formula": "AgHgCl4", "space_group": "P2_1/c", "property": "magnetic ground state among collinear orders", "method": {"name": "r²SCAN+rVV10", "program": "dft", "known_error": "On insulators without a U in our tests, it told rightly whether a magnet has a net moment or is an antiferromagnet in 124 of 135, missed measured ordered moments by 0.4 μB on average, and gave an order to 9 of 22 that really have none. Its competing phases and elements may have used any of our builds. Put on one zero, their energies agreed within 0.13 meV per atom in nine of ten, but about one magnetic run in fifty ended in another state."}, "notes": ["The moments are spins alone, and a site's is that within a sphere whose radius is about 0.4 of its atom's shortest bond.", "A label such as Cl1 counts that element's sites, in the structure's order.", "The values with spin–orbit coupling rest on a further run, with no atom moved and the spins started along c. All the others leave it out.", "Without a U, the gap in r²SCAN+rVV10 of a compound with moments on an open d shell can be several times too narrow."], "caution": "Some of these results are doubtful; see the notes after them.", "values": {"magnetic_order": "antiferromagnetic", "kind_of_order_is_decided_in_this_method": true, "net_moment_μB_per_formula_unit": 0.0, "site_moments_μB": {"Ag": [0.37, -0.37], "Cl1": [0.24, -0.24]}, "with_spin_orbit": {"sizes_of_spin_moments_μB": {"Ag": 0.37, "Cl": {"from": 0.0, "to": 0.24}}}, "without_it_on_the_same_k_points": {"sizes_of_spin_moments_μB": {"Ag": 0.37, "Cl": {"from": 0.0, "to": 0.24}}}, "list_of_orders": [{"order": "the ground state's order (spins opposed in none of the Ag–Ag pairs at 3.71 Å, all at 6.82 Å and none at 7.20 Å)", "energy_meV_per_magnetic_atom": -14.9}, {"order": "spins opposed in none of the Ag–Ag pairs at 3.71 Å, all at 6.82 Å and all at 7.20 Å", "energy_meV_per_magnetic_atom": -14.8}, {"order": "spins opposed in half of the Ag–Ag pairs at 3.71 Å, 1/4 at 6.82 Å and all at 7.20 Å", "energy_meV_per_magnetic_atom": -11.2}, {"order": "spins opposed in none of the Ag–Ag pairs at 3.71 Å, half at 6.82 Å and none at 7.20 Å", "energy_meV_per_magnetic_atom": -8.0}, {"order": "parallel spins", "energy_meV_per_magnetic_atom": 0}, {"order": "spins opposed in all of the Ag–Ag pairs at 3.71 Å, half at 6.82 Å and none at 7.20 Å", "energy_meV_per_magnetic_atom": 15.5}]}, "structure": {"cell": {"a": 7.209, "b": 3.711, "c": 12.933, "beta": 118.3}, "sites": [["Ag", "2a", 0, 0, 0], ["Hg", "2d", 0.5, 0, 0.5], ["Cl", "4e", 0.015, 0.0018, 0.3751], ["Cl", "4e", 0.4693, 0.5993, 0.6329]], "relaxed_in": "r²SCAN+rVV10", "starting_structure": "a calculated one from the Alexandria database"}, "ground_state": {"method": "r²SCAN+rVV10", "program": "dft", "energy_above_hull_meV_per_atom": 25}, "notes_on_the_results": {"notes": ["By their coarse meshes of k-points, the list's energies can be several meV off.", "Spins are parallel out to 3.71 Å, and opposed in all of the Ag–Ag pairs at 6.73 Å and in none at 7.21 Å. The spins form alternating (001) layers, 5.7 Å apart.", "This is the lowest state found from 15 collinear starts. The list's distances and energies, per Ag, are from rougher runs with fewer k-points, on the structure relaxed from parallel spins. With the two compared states relaxed and with the full k-points, this state lies 16.6 meV per Ag below parallel spins. The list leaves out further states, from −7.9 up. In the list, the state at 0 is a metal.", "By our own fit to the orders' energies, the couplings compete. So a non-collinear order, which this search leaves out, is likely to be lower."]}}